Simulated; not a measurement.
{"formula": "La5In2Bi", "space_group": "I4/mcm", "property": "relaxed structure and formation energy", "method": {"name": "r²SCAN", "program": "dft", "known_error": "On alloys and other crystals with few anions or none in our tests, it missed measured formation enthalpies by 0.05 eV per atom and volumes by 1.5% on average. Its competing phases and elements may have used any of our builds. Put on one zero, their energies agreed within 0.13 meV per atom in nine of ten, but about one magnetic run in fifty ended in another state."}, "notes": ["The values with spin–orbit coupling rest on a further run, with no atom moved and the spins started along c. All the others leave it out.", "The hull is built from a list of measured and predicted phases of these elements, in the same method. Most of those were relaxed by a learned potential and then loosely by DFT, which in a few left the potential's cell as it was.", "Without spin–orbit coupling, which lowers free atoms of Tl, Pb, Bi and Po, the cohesive energy is too high.", "The states at the Fermi level are averaged over about 0.1 eV.", "A label such as La1 counts that element's sites, in the structure's order.", "Our list of phases has no other structure of this formula, so none was compared.", "r²SCAN can give a metal moments that are too large, or that the real one lacks, and can choose the wrong order."], "caution": "Some of these results are doubtful; see the notes after them.", "values": {"formation_energy_eV_per_atom": -0.681, "energy_above_hull_meV_per_atom": 22, "cohesive_energy_eV_per_atom": 4.02, "band_gap_eV": 0.0, "states_at_fermi_level_per_eV_per_atom": 0.88, "unenhanced_sommerfeld_coefficient_mJ_per_K2_per_mol_of_atoms": 2.07, "density_g_per_cm3": 6.99, "volume_Å3_per_atom": 33.63, "magnetic_order": "ferromagnetic", "kind_of_order_is_decided_in_this_method": false, "net_moment_μB_per_formula_unit": 0.12, "formation_energy_with_spin_orbit_eV_per_atom": -0.675, "band_gap_with_spin_orbit_eV": 0.0, "states_at_fermi_level_with_spin_orbit_per_eV_per_atom": 0.89, "dimensions_of_bonding": 3, "is_polar": false, "nearest_neighbours_Å": {"In–In": 3.24, "La–In": 3.3, "La–Bi": 3.44}, "neighbours": {"La1": "2 Bi at 3.44 Å, 4 In at 3.47 Å and 8 La at 3.90 Å", "La2": "3 In (1 at 3.30 and 2 at 3.35 Å), 7 La (1 at 3.45 and 6 at 3.90 to 4.16 Å) and 2 Bi at 3.57 Å", "In": "1 In at 3.24 Å and 8 La (2 at 3.30, 4 at 3.35 and 2 at 3.47 Å)", "Bi": "10 La (2 at 3.44 and 8 at 3.57 Å)"}, "lowest_mixture_of_other_formulas": [{"formula": "La5In3", "space_group": "I4/mcm", "share_of_atoms": 0.667, "formation_energy_eV_per_atom": -0.547, "structure_is_by_analogy": true}, {"formula": "La2Bi", "space_group": "I4/mmm", "share_of_atoms": 0.25, "formation_energy_eV_per_atom": -0.917, "structure_is_from": "the Materials Project"}, {"formula": "LaBi", "space_group": "Fm-3m", "share_of_atoms": 0.083, "formation_energy_eV_per_atom": -1.312, "structure_is_from": "the Materials Project"}], "energy_above_that_mixture_meV_per_atom": 22}, "structure": {"cell": {"a": 8.841, "c": 13.768}, "sites": [["La", "4c", 0, 0, 0], ["La", "16l", 0.1652, 0.6652, 0.1512], ["In", "8h", 0.3706, 0.8706, 0], ["Bi", "4a", 0, 0, 0.25]], "relaxed_in": "r²SCAN", "before_relaxation": {"source": "a calculated one from the Alexandria database", "space_group": "I4/mcm", "cell": {"a": 8.873, "c": 13.534}, "sites": [["La", "4c", 0, 0, 0], ["La", "16l", 0.166, 0.666, 0.1524], ["In", "8h", 0.3695, 0.8695, 0], ["Bi", "4a", 0, 0, 0.25]]}}, "notes_on_the_results": {"notes": ["DFT reaches this structure both by itself and after a learned potential has taken the relaxation's first steps. No distortion of lower symmetry was looked for, except any that an order of spins or orbitals brings, so the crystal may be unstable against one.", "The formation energy is relative to double hcp La, tetragonal In and rhombohedral Bi.", "The magnetic order is undecided, since the lowest states are too close to rank with confidence."]}, "run_times": {"relaxation_and_ground_state": ["The learned potential PET-MAD, first guess at the structure, which DFT may not use (16 atoms): 14 s on 4 vCPUs (AMD EPYC).", "r²SCAN single point, 3 runs (16 atoms): from 24 s (5×5×5 k-mesh, light settings) to 43 s (16 k-points, spin-polarised) on 4 vCPUs (AMD EPYC), summing to 97 s.", "r²SCAN single point, 10 runs (spin-polarised): from 30 s (16 atoms, 5×5×5 k-mesh, light settings) to 2.9 min (64 atoms, 32 k-points, light settings) on 16 vCPUs (AMD EPYC), summing to 12 min.", "r²SCAN relaxation, 10 runs: from 22 s (16 atoms, 75 k-points, 5 steps) to 27 min (64 atoms, 18 k-points, spin-polarised, 7 steps) on 16 vCPUs (AMD EPYC), summing to 71 min.", "r²SCAN single point with band energies (16 atoms, 200 k-points, bands at 61 k-points, spin-polarised): 86 s on 16 vCPUs (AMD EPYC).", "r²SCAN single point with density of states (16 atoms, 75 k-points, 600-point k-mesh for the density of states, spin-polarised): 60 s on 16 vCPUs (AMD EPYC).", "r²SCAN+SOC single point with density of states (16 atoms, 75 k-points, 600-point k-mesh for the density of states): 3.6 min on 16 vCPUs (AMD EPYC).", "Together these used 24 vCPU-hours."]}}